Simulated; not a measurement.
{"formula": "CdCN2", "space_group": "R-3m", "property": "point defect", "of": {"defect": "O on N's site"}, "method": {"name": "HSE06 supercell at one k-point, with the atoms held where r²SCAN left them after a search in PBEsol, and corrected for its size", "program": "VASP 6.6.1, with our DFT code for the band gap and the permittivities, and pydefect 0.10.1 for the correction", "known_error": "Twenty donors' levels were 0.13 eV from measured ones on average, but the eight deeper than 0.1 eV were 0.3 off and the worst 1.2."}, "notes": ["Charges from +1 to −1 were calculated, in a supercell of 64 atoms whose images lie 9.5 Å apart. There, at one mean-value k-point, away from Γ, VASP relaxed nine defect structures with PBEsol, and then, with r²SCAN, the best at each charge that the defect held. A relaxation stops, often at its first step in the second functional, once it is predicted to gain under 4 meV more in the first or 8 meV in the second, and that gain is counted. One that runs out of steps may have up to 50 meV left. The size correction (after Kumagai and Oba) uses a static permittivity of 8.1 to 16.9 by axis.", "Only the nearest neighbours are listed, so longer bonds may be left out.", "The remaining notes are on the crystal's structure and ground state.", "The gap in r²SCAN is typically 20 to 30% too narrow, by our tests."], "caution": "Some of these results are doubtful; see the notes after them.", "values": {"host_band_gap_eV": 3.63, "stable_charges": null, "transition_levels": [{"charges": "+1/-1", "above_valence_band_eV": null, "below_conduction_band_eV": null}]}, "structure": {"cell": {"a": 3.547, "c": 14.549}, "sites": [["Cd", "3a", 0, 0, 0], ["C", "3b", 0, 0, 0.5], ["N", "6c", 0, 0, 0.4156]], "relaxed_in": "r²SCAN", "starting_structure": "a measured one from the Crystallography Open Database"}, "ground_state": {"method": "r²SCAN", "program": "our DFT code", "energy_above_hull_meV_per_atom": 0, "magnetic_order": "none"}, "notes_on_the_results": {"notes": ["VASP then ran HSE06 on four of the defect's structures and on the perfect cell, with the atoms held. Those are the states that were stable in r²SCAN or might become so, and the hybrid hasn't tested any other charge. The valence-band top is the perfect cell's highest level, moved by r²SCAN's step from its k-point to the true top, and the gap of 3.6 eV is HSE06's by our DFT code.", "As the Fermi level rises through the gap, the defect's charge seems to go from +1 to −1. (+1/−1) isn't settled: at a charge of 0, the study in r²SCAN, with self-interaction taken out, traps its electron, and the hybrid binds it less than that study does, and by under 0.6 eV if at all, on a structure from that study. Whatever that state's energy, the charges +1 and −1 cross 2.63 eV above the valence-band top and 1.00 eV below the conduction-band bottom, so the donor level is at least that deep. The charge of −1 may not be stable at all, since the state at a charge of 0 may lie lower.", "Counting from the valence-band top, the study from r²SCAN's energies, in the same gap, has (+1/0) at 2.43 eV; (0/−1) unsettled at 2.53 eV. That study's energy at a charge of 0 isn't plain r²SCAN's, whose self-interaction tends to spread a carrier. The trapped electron's energy is taken from its orbital, as calculated in the same structure without that carrier. Not all of that study's levels are settled.", "At a charge of +1, it has 1 C at 1.21 Å, where N had 1 C at 1.23 Å. At a charge of −1, it has 1 C at 1.33 Å, where N had 1 C at 1.23 Å, and lies 1.0 Å off the site.", "With self-interaction taken out, the study in r²SCAN traps an electron 1.20 eV from the conduction-band bottom, at a charge of 0. Methods can differ by half an eV or more on such a carrier, even on one structure.", "These further numbers aren't settled. A state at a charge of 0 isn't counted, since a carrier is bound less than in r²SCAN with its self-interaction taken out. If it is counted, then by HSE06's own states, at +1, 0 and −1, the metastable (+1/0) lies 0.58 eV below the conduction-band bottom.", "HSE06 often makes so wide a gap too narrow, by a few tenths of an eV or, in the widest, by over 2 eV, so levels may lie further from one edge or both than is given, and one just inside the true gap may be missed."]}, "run_times": {"this_property": ["Our DFT code, r²SCAN single point (4 atoms, 196 k-points): 4 s on 4 vCPUs (AMD EPYC).", "Our DFT code, HSE06 single point with band energies (4 atoms, 196 k-points, bands at 2 k-points): 13 s on 16 vCPUs (AMD EPYC).", "Our DFT code, r²SCAN single point with band energies (4 atoms, 320 k-points, bands at 4 k-points): 4 s on 4 vCPUs (AMD EPYC).", "Our DFT code, r²SCAN DFPT Γ-point phonons, permittivity and Born charges with their ground state (4 atoms, 320 k-points, further k-points of its own for the field's response): 14 s on 4 vCPUs (AMD EPYC).", "pydefect, finite-size charge corrections, 14 runs: 2 to 4 s each on 4 vCPUs, summing to 37 s.", "Its runs, timed or not, include those on the perfect crystal, and the semilocal search for the defect's structures."]}}